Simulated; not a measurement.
{"formula": "Sc3InSe", "space_group": "P2_1/m", "property": "magnetic moments under pressure", "method": {"name": "r²SCAN, from cells of slightly less and more volume with the shape and atoms relaxed, at 0 K", "program": "dft", "known_error": "In our tests of r²SCAN on three strongly magnetic metals, the net moment's fall with pressure was within 12% of the measured one in two of them, but three times too small in YFe₂, and in 29 crystals whose d ln m/d ln V was 1 or more, another meta-GGA found no magnetic order in half, and typically differed by a factor of two in the rest."}, "caution": "The crystal's structure or ground state is in some doubt; see the notes after the results.", "structure": {"cell": {"a": 6.541, "b": 4.045, "c": 8.526, "beta": 100.5}, "sites": [["Sc", "2e", 0.0309, 0.25, 0.1987], ["Sc", "2e", 0.5395, 0.25, 0.1811], ["Sc", "2e", 0.6614, 0.25, 0.5825], ["In", "2e", 0.1631, 0.25, 0.6127], ["Se", "2e", 0.7394, 0.25, 0.9206]], "relaxed_in": "r²SCAN", "starting_structure": "a calculated one from the Alexandria database"}, "values": {"log_moment_slope_with_log_volume": 0.91, "hydrostatic_bulk_modulus_GPa": 72.3}, "ground_state": {"method": "r²SCAN", "program": "dft", "energy_above_hull_meV_per_atom": 107, "magnetic_order": "antiferromagnetic", "kind_of_order_is_decided_in_this_method": false}, "notes_on_the_results": {"notes": ["With 2% less and more volume (steps of 0.02 in ln V), and the shape and atoms relaxed, in the same magnetic order, the pressure changes by +1.51 and −1.38 GPa, which is a bulk modulus of 72.3 GPa. Each 1% of volume changes a by 0.24%, b by 0.45% and c by 0.29%, and the angles too.", "The integral of the spin density's size, which is 0.21 μB per atom, changes by −1.82% when squeezed and by +1.81% when stretched, so d ln m/d ln V is 0.91.", "The remaining notes are on the crystal's structure and ground state.", "The magnetic order is undecided, since the lowest states are too close to rank with confidence. DFT often gives a metal weak moments that the real one lacks, so this one's may not be real."]}, "run_times": {"this_property": ["r²SCAN relaxation in a fixed cell, 9 runs (20 atoms, 210 k-points, spin-polarised): from 51 s (2 steps) to 3.4 min (5 steps) on 16 vCPUs, summing to 16 min."]}}